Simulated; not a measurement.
{"material": "amorphous SiO₂/largely crystalline HfO₂ with an oxide layer of 75% Y and 25% Ti", "family": "dipole layers between amorphous silica and largely crystalline hafnia", "design": {"dopant": "Ti", "codopant": "Y", "share": 75}, "added_cations_1e14_per_cm2": {"Ti": 1.81, "Y": 5.44}, "method": "Learned potentials made this structure. NEP89 quenched the two films, and PET-MAD relaxed them, and then, with every mass set to 25 u, melted the middle of the stack at 5000 K, held it at 3200 K for 4.5 ps, cooled it to 1400 K in 9 ps and then to 100 K, and relaxed it. r²SCAN at 500 eV (PAW, Γ point, dipole correction) then relaxed it for up to 12 steps, towards 0.12 eV/Å. Atoms tagged 0 stayed where the potentials put them, and those tagged 2 moved as one body. The undoped stacks' and crystalline oxides' values were calculated beforehand in the DFT code, with the same PAW files. A threshold shift is the vacuum step of a blank, which is the same stack with a layer of HfO₂, less this stack's.", "check_against_measurements": "This method missed its check: for six elements, differences between mean shifts were 0.32 V off, where 0.25 was allowed and predicting no change gives 0.44. That supports a large change's direction, and not its size. The other quantities are unchecked. Measured with Ti alone, in other stacks: about +0.25 V for 1 nm of its oxide (Maeng et al., Applied Physics Letters 96, 082905, 2010). Measured with Y alone, in other stacks: −0.14 V for 0.1 nm of its oxide, and −0.22 V for 0.7 nm (Zheng et al., IEEE Transactions on Electron Devices, 2022).", "limits": "There is no silicon channel, gate metal or fixed charge, and the layer was put at the interface by hand. The potentials have no explicit long-range electrostatics. PET-MAD's energies favour large dipoles more than r²SCAN's do, so it probably exaggerates differences between layers. The slab's free faces can set its gap. The melt's height is fixed by an assumed volume for each oxide, which the added thickness mostly repeats.", "note": "This is one small glass. Its step scatters from glass to glass by 0.6 to 1.2 V, depending on the layer, so only the mean of many is a prediction. A state's shares are as the DFT code divides it among the atoms, and another division would give other shares.", "zero_of_the_shifts": "The blank only adds HfO₂ to HfO₂, which should shift nothing, yet its vacuum step lies 0.26 ± 0.05 V from that of the stack with no layer, for an unknown cause. So the zero of these shifts is unsure by about that much, and those from the blank were mostly more negative than the measured ones. This layer's mean shift is negative from the blank and positive from the stack with no layer, so the calculation doesn't show which way it moves a threshold.", "threshold_shift_of_all_cells_V": {"mean": -0.217, "standard_error": 0.07, "cells": 128, "mean_from_the_stack_with_no_layer": 0.047}, "r2SCAN": {"vacuum_step_hafnia_less_silica_eV": -1.354, "slab_gap_eV": 3.706, "highest_filled_state_shares": {"O": 0.95, "Si": 0.0, "Hf": 0.05, "Y": 0.0, "Ti": 0.0}, "lowest_empty_state_shares": {"O": 0.24, "Si": 0.01, "Hf": 0.01, "Y": 0.03, "Ti": 0.72}, "threshold_shift_V": -0.321, "largest_force_left_eV_per_angstrom": 0.107, "dopants": {"Ti": {"effective_coordination_number": 3.83, "oxygen_bond_angstrom": 1.813, "share_of_its_oxygens_on_Si": 0.29, "share_of_its_oxygens_on_Hf": 0.14}, "Y": {"effective_coordination_number": 5.29, "oxygen_bond_angstrom": 2.252, "share_of_its_oxygens_on_Si": 0.41, "share_of_its_oxygens_on_Hf": 0.59}}, "Si_O_Si_bridges": 40, "oxygens_on_one_Si": 16, "O_O_bonds": 0}, "structure_from_the_learned_potentials": {"cell_angstrom": [10.5, 10.5, 29.0], "elements": "O O O Si O O O Si Si Si O O O O Si O O O O O O O O O O Si Si O O O Si Si O Si O O Si O O O Si Si Si O Si O O Si O O O O O O O O Si O Si O O Si Si O Si O Si Si O Si O O O Hf O O Hf O O Hf O O O Hf O O Hf Hf Hf O O Hf Hf O O O Hf Hf O O O O O O O Hf O Hf Hf Hf O O O O O O O Hf O O Hf O O Hf O Hf O O O Hf Hf O Hf O O O O O O O O Hf Hf O Y O Ti O O Y Y Y O Y O O O O Y O O Ti O O O", "tags": "100111011010110110000010100110101110001000001010011100100010110000110111221221111112122221112211212222122111121212221111221121111111212112222121111111111111111111111", "positions_angstrom": [[9.037, 6.17, 11.658], [8.244, 7.063, 5.018], [1.873, 1.411, 6.837], [2.142, 4.54, 10.53], [1.361, 4.528, 11.91], [2.28, 6.071, 9.969], [1.326, 9.439, 7.106], [7.648, 5.628, 11.004], [10.402, 2.953, 9.346], [7.905, 9.722, 8.314], [7.18, 9.504, 12.162], [9.821, 8.393, 6.296], [6.973, 9.617, 9.576], [7.475, 5.88, 16.577], [4.308, 3.884, 6.226], [9.686, 7.825, 17.81], [5.922, 3.177, 9.706], [9.495, 9.501, 8.643], [7.973, 9.884, 5.103], [5.726, 4.216, 5.503], [7.394, 2.097, 5.37], [3.8, 10.243, 7.332], [7.682, 3.987, 11.416], [7.485, 3.846, 7.42], [7.492, 5.794, 9.381], [7.238, 3.66, 5.807], [0.405, 1.994, 6.587], [1.39, 3.544, 9.449], [6.46, 6.406, 11.763], [1.698, 5.361, 7.573], [6.558, 10.348, 10.973], [2.68, 9.256, 7.954], [3.649, 3.949, 10.453], [3.35, 10.059, 10.979], [10.131, 2.172, 10.755], [7.784, 0.582, 7.433], [1.443, 4.853, 6.043], [3.001, 4.612, 5.532], [4.005, 9.317, 14.687], [8.394, 4.509, 5.028], [8.338, 4.94, 8.278], [3.43, 1.327, 7.227], [1.965, 6.646, 8.512], [0.536, 7.417, 8.569], [6.139, 6.5, 13.394], [4.382, 4.26, 7.83], [9.382, 4.2, 9.283], [0.031, 8.687, 7.699], [7.431, 8.528, 7.275], [2.654, 9.6, 9.561], [2.377, 0.772, 11.479], [4.623, 7.085, 13.444], [0.649, 3.451, 5.95], [0.347, 5.81, 5.239], [7.289, 1.319, 10.881], [4.195, 2.248, 6.139], [9.213, 5.822, 5.554], [9.158, 5.789, 7.181], [3.542, 8.262, 13.556], [9.852, 1.128, 5.706], [4.918, 10.47, 10.897], [8.489, 0.865, 17.194], [8.248, 0.815, 5.879], [3.086, 7.684, 7.894], [8.273, 8.459, 5.86], [10.147, 2.132, 7.982], [0.988, 7.959, 15.235], [4.414, 3.329, 9.174], [3.798, 1.894, 8.699], [6.576, 2.751, 11.122], [9.979, 8.202, 14.678], [8.84, 2.146, 16.288], [9.118, 1.066, 21.706], [5.194, 9.903, 22.407], [7.188, 6.941, 20.984], [3.92, 2.76, 23.604], [5.393, 6.224, 22.094], [2.429, 2.673, 19.54], [9.458, 7.913, 21.407], [0.603, 6.282, 18.272], [3.229, 8.884, 12.099], [10.215, 2.733, 19.773], [9.224, 4.433, 14.407], [2.814, 7.786, 23.351], [1.929, 6.277, 20.183], [1.026, 4.436, 21.911], [5.287, 2.69, 22.064], [7.748, 1.024, 23.242], [0.356, 6.432, 21.894], [6.417, 3.17, 16.174], [7.084, 4.253, 18.684], [6.191, 9.822, 18.49], [2.574, 4.439, 23.214], [3.374, 9.741, 23.799], [8.922, 3.948, 21.502], [4.625, 6.327, 19.565], [10.455, 2.634, 22.171], [3.487, 0.956, 19.547], [5.993, 8.172, 22.896], [6.842, 6.011, 23.592], [3.78, 4.343, 21.568], [6.308, 4.409, 21.687], [5.008, 2.428, 19.941], [8.708, 9.544, 23.204], [1.119, 8.381, 22.441], [8.461, 7.935, 19.572], [4.476, 4.232, 17.963], [3.46, 10.247, 16.33], [5.873, 2.711, 18.101], [7.969, 7.645, 22.766], [3.439, 1.453, 15.136], [9.116, 2.693, 23.724], [3.223, 3.987, 14.194], [1.443, 2.769, 23.776], [1.544, 6.195, 23.655], [1.098, 0.777, 22.236], [2.224, 9.806, 19.873], [0.865, 9.606, 18.221], [0.652, 2.09, 13.343], [9.767, 5.99, 19.85], [10.205, 9.874, 21.643], [3.847, 7.813, 21.693], [10.094, 9.449, 19.734], [3.217, 4.59, 19.582], [6.131, 0.08, 23.982], [5.789, 5.969, 17.765], [6.814, 7.821, 18.149], [2.176, 0.683, 17.77], [7.665, 10.012, 16.718], [3.442, 8.106, 19.589], [8.903, 4.174, 19.526], [7.508, 9.569, 19.918], [7.88, 4.337, 23.089], [4.782, 0.907, 17.779], [6.411, 0.962, 21.678], [9.758, 4.485, 17.629], [0.972, 6.59, 16.153], [6.641, 2.776, 23.572], [9.272, 6.069, 23.102], [3.797, 0.964, 21.728], [3.999, 6.052, 23.613], [8.337, 4.11, 16.051], [2.673, 1.16, 23.375], [4.857, 9.717, 20.111], [5.252, 3.179, 14.295], [7.392, 1.307, 18.359], [0.603, 0.952, 11.876], [1.919, 4.797, 17.986], [4.531, 6.385, 16.414], [8.863, 8.298, 12.611], [2.777, 5.313, 15.909], [8.165, 7.883, 16.065], [2.133, 7.577, 14.12], [0.795, 2.578, 17.884], [1.538, 9.277, 16.092], [1.892, 7.839, 18.271], [1.401, 3.282, 15.883], [10.294, 9.949, 12.152], [9.864, 4.06, 12.441], [7.277, 7.479, 14.068], [5.619, 2.57, 12.364], [2.119, 2.564, 14.473], [10.008, 0.518, 17.653], [6.182, 5.042, 14.036], [4.287, 8.948, 17.778]]}, "structure_after_r2SCAN": {"cell_angstrom": [10.5, 10.5, 29.0], "elements": "O O O Si O O O Si Si Si O O O O Si O O O O O O O O O O Si Si O O O Si Si O Si O O Si O O O Si Si Si O Si O O Si O O O O O O O O Si O Si O O Si Si O Si O Si Si O Si O O O Hf O O Hf O O Hf O O O Hf O O Hf Hf Hf O O Hf Hf O O O Hf Hf O O O O O O O Hf O Hf Hf Hf O O O O O O O Hf O O Hf O O Hf O Hf O O O Hf Hf O Hf O O O O O O O O Hf Hf O Y O Ti O O Y Y Y O Y O O O O Y O O Ti O O O", "tags": "100111011010110110000010100110101110001000001010011100100010110000110111221221111112122221112211212222122111121212221111221121111111212112222121111111111111111111111", "positions_angstrom": [[8.874, 6.177, 11.63], [8.244, 7.063, 5.018], [1.873, 1.411, 6.837], [2.108, 4.535, 10.519], [1.277, 4.51, 11.872], [2.263, 6.067, 9.971], [1.326, 9.439, 7.106], [7.513, 5.578, 10.98], [10.392, 2.961, 9.333], [7.905, 9.722, 8.314], [7.04, 9.492, 12.17], [9.821, 8.393, 6.296], [6.963, 9.601, 9.573], [7.031, 6.123, 16.507], [4.308, 3.884, 6.226], [9.223, 8.036, 17.649], [5.9, 3.164, 9.688], [9.495, 9.501, 8.643], [7.973, 9.884, 5.103], [5.726, 4.216, 5.503], [7.394, 2.097, 5.37], [3.8, 10.243, 7.332], [7.634, 3.943, 11.388], [7.485, 3.846, 7.42], [7.429, 5.762, 9.358], [7.238, 3.66, 5.807], [0.405, 1.994, 6.587], [1.384, 3.535, 9.428], [6.244, 6.231, 11.732], [1.698, 5.361, 7.573], [6.478, 10.328, 10.95], [2.68, 9.256, 7.954], [3.621, 3.949, 10.454], [3.28, 10.035, 10.985], [10.08, 2.152, 10.705], [7.784, 0.582, 7.433], [1.443, 4.853, 6.043], [3.001, 4.612, 5.532], [3.763, 9.321, 14.672], [8.394, 4.509, 5.028], [8.338, 4.94, 8.278], [3.43, 1.327, 7.227], [1.965, 6.646, 8.512], [0.536, 7.417, 8.569], [5.974, 6.43, 13.364], [4.382, 4.26, 7.83], [9.391, 4.226, 9.289], [0.031, 8.687, 7.699], [7.431, 8.528, 7.275], [2.602, 9.603, 9.556], [2.304, 0.741, 11.512], [4.45, 7.014, 13.463], [0.649, 3.451, 5.95], [0.347, 5.81, 5.239], [7.232, 1.285, 10.883], [4.195, 2.248, 6.139], [9.213, 5.822, 5.554], [9.158, 5.789, 7.181], [3.369, 8.22, 13.556], [9.852, 1.128, 5.706], [4.844, 10.459, 10.86], [7.962, 1.106, 17.053], [8.248, 0.815, 5.879], [3.086, 7.684, 7.894], [8.273, 8.459, 5.86], [10.147, 2.132, 7.982], [0.703, 8.027, 15.121], [4.392, 3.333, 9.171], [3.798, 1.894, 8.699], [6.53, 2.718, 11.102], [9.694, 8.278, 14.571], [8.345, 2.402, 16.17], [8.47, 1.302, 21.56], [4.547, 10.138, 22.261], [6.575, 7.186, 20.829], [3.273, 2.996, 23.458], [4.746, 6.459, 21.948], [1.808, 2.831, 19.385], [8.828, 8.151, 21.286], [0.117, 6.452, 18.148], [3.172, 8.832, 12.069], [9.621, 2.958, 19.631], [9.01, 4.56, 14.316], [2.166, 8.022, 23.205], [1.357, 6.444, 20.016], [0.378, 4.672, 21.765], [4.64, 2.926, 21.918], [7.1, 1.259, 23.096], [-0.291, 6.668, 21.748], [5.921, 3.292, 16.095], [6.474, 4.502, 18.609], [5.697, 10.051, 18.42], [1.926, 4.675, 23.068], [2.727, 9.976, 23.653], [8.274, 4.188, 21.341], [4.072, 6.51, 19.44], [9.808, 2.87, 22.025], [2.906, 1.16, 19.385], [5.345, 8.407, 22.75], [6.195, 6.246, 23.446], [3.132, 4.579, 21.423], [5.66, 4.644, 21.541], [4.338, 2.774, 19.788], [8.06, 9.78, 23.059], [0.472, 8.617, 22.295], [7.95, 8.137, 19.425], [3.914, 4.442, 17.719], [3.049, 10.341, 16.216], [5.334, 2.929, 17.982], [7.321, 7.881, 22.62], [3.168, 1.519, 14.98], [8.469, 2.929, 23.578], [2.966, 4.082, 14.145], [0.795, 3.005, 23.63], [0.896, 6.43, 23.509], [0.45, 1.013, 22.09], [1.699, 10.008, 19.708], [0.351, 9.787, 18.064], [0.418, 2.086, 13.287], [9.197, 6.225, 19.702], [9.557, 10.109, 21.497], [3.2, 8.049, 21.547], [9.606, 9.611, 19.598], [2.697, 4.711, 19.422], [5.484, 0.316, 23.836], [5.321, 6.218, 17.678], [6.334, 8.069, 18.024], [1.68, 0.843, 17.583], [7.138, 10.259, 16.567], [2.905, 8.296, 19.455], [8.336, 4.402, 19.357], [7.037, 9.803, 19.809], [7.232, 4.572, 22.944], [4.279, 1.104, 17.7], [5.763, 1.198, 21.532], [9.196, 4.694, 17.466], [0.65, 6.692, 16.061], [5.994, 3.011, 23.426], [8.625, 6.305, 22.956], [3.15, 1.2, 21.582], [3.351, 6.287, 23.467], [7.8, 4.368, 15.786], [2.025, 1.395, 23.229], [4.328, 9.931, 20.008], [4.923, 3.163, 14.186], [6.888, 1.556, 18.244], [0.507, 0.928, 11.834], [1.366, 4.917, 17.883], [4.118, 6.62, 16.286], [8.74, 8.288, 12.527], [2.456, 5.352, 15.918], [7.741, 8.122, 15.946], [1.889, 7.618, 14.042], [0.203, 2.765, 17.727], [1.188, 9.393, 15.929], [1.388, 8.035, 18.135], [1.111, 3.339, 15.793], [10.193, 9.927, 12.063], [9.754, 4.077, 12.417], [7.097, 7.454, 13.946], [5.547, 2.566, 12.326], [1.854, 2.654, 14.387], [9.476, 0.695, 17.498], [6.132, 4.995, 14.103], [3.825, 9.119, 17.69]]}, "run_times": ["melt and quench of 2 cells with the learned potential PET-MAD, 64 runs (165 atoms): 2,120 to 9,281 s each on 4 vCPUs (AMD EPYC, Intel Xeon).", "r²SCAN relaxation, 128 runs (165 atoms): 113 to 1,138 s each on 16 vCPUs (AMD EPYC, Intel Xeon).", "HSE06 single point, 4 runs (165 atoms): 720 to 931 s each on 16 vCPUs (Intel Xeon)."]}